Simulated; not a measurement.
{"formula": "Ta4FeCu", "space_group": "P4/mcc", "property": "altermagnetism and spin splitting", "method": {"name": "r²SCAN", "program": "dft", "known_error": "Its classing of a given order agreed with a second analysis for all 137 antiferromagnets in our tests, so it is as sure as the calculated order and structure."}, "notes": ["The values leave out spin–orbit coupling.", "The remaining notes are on the crystal's structure and ground state.", "r²SCAN puts the magnetic metals Cr, Fe and Co too low in energy beside many of their compounds, so one that has been made can seem unstable, most of all where that element is among its competing phases.", "r²SCAN can give a metal moments that are too large, or that the real one lacks, and can choose the wrong order."], "structure": {"cell": {"a": 6.246, "c": 4.869}, "sites": [["Ta", "8m", 0.1534, 0.3362, 0], ["Fe", "2a", 0, 0, 0.25], ["Cu", "2c", 0.5, 0.5, 0.25]], "relaxed_in": "r²SCAN", "starting_structure": "a calculated one from the Alexandria database"}, "values": {"is_altermagnet": false, "largest_spin_moment_within_a_sphere_μB": 1.56}, "ground_state": {"method": "r²SCAN", "program": "dft", "energy_above_hull_meV_per_atom": 39, "magnetic_order": "antiferromagnetic"}, "notes_on_the_results": {"notes": ["In the calculated order, spins are parallel out to 4.87 Å, and opposed in all of the Fe–Fe pairs at 6.25 Å and in all at 6.70 Å. The real crystal's pattern can be another.", "It isn't an altermagnet, since a translation takes one spin's atoms to the other's, which makes the two spins' bands the same at every k-point. None of the orders that were searched is one."]}}